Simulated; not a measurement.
{"formula": "Ba2LaSbO6", "space_group": "C2/m", "property": "vacancy", "of": {"defect": "Ba vacancy", "charge": 0}, "method": {"name": "r²SCAN supercell, relaxed in a fixed cell", "program": "dft", "known_error": "In 25 pure metals the vacancy's energy was 0.3 eV from the measured one on average and up to 1.1 eV off, and five vacancies other than O's in compounds with a gap were 0.2 to 1.1 eV too low; no alloy or metallic compound was checked, and of magnetic compounds only two oxides, whose O vacancies were 0.3 and 0.9 eV too high."}, "notes": ["It is in a supercell of 60 atoms that repeats every 10.6 Å.", "In the compound the chemical potential of Ba is at most its element's, and wherever it is lower, the vacancy costs less by as much.", "Only the neutral defect was calculated, though in a crystal with a gap a charged one may cost less.", "The values leave out spin–orbit coupling.", "The remaining notes are on the crystal's structure and ground state.", "The gap in r²SCAN is typically 20 to 30% too narrow, by our tests."], "caution": "Some of these results are doubtful; see the notes after them.", "structure": {"cell": {"a": 10.554, "b": 6.095, "c": 6.152, "beta": 125.24}, "sites": [["Ba", "4i", 0.2481, 0, 0.7441], ["La", "2a", 0, 0, 0], ["Sb", "2d", 0, 0.5, 0.5], ["O", "4i", 0.2721, 0, 0.2139], ["O", "8j", 0.0312, 0.2689, 0.3045]], "relaxed_in": "r²SCAN", "starting_structure": "a calculated one from the Materials Project"}, "values": {"formation_energy_with_its_atom_put_in_its_element_eV": 9.18, "the_same_with_no_atom_moved_eV": 10.34, "element_as": "bcc Ba (space group Im-3m)", "change_of_net_moment_muB": 2.0}, "ground_state": {"method": "r²SCAN", "program": "dft", "energy_above_hull_meV_per_atom": 0, "magnetic_order": "none"}, "notes_on_the_results": {"notes": ["Relaxing moves the nearest atoms: 9 O by 0.11 to 0.29 Å outwards.", "The crystal's gap in r²SCAN is 4.79 eV, and the vacancy leaves 2.0 holes in the valence band or near it.", "Many real oxides, nitrides and halides trap a hole on one or two anions beside a cation's vacancy, and a functional without exact exchange tends to spread it. So such a vacancy's empty levels may lie much deeper in the gap, and nothing here shows that it is a shallow acceptor.", "A learned potential (PET-OMat) gave DFT its first guess, and found no other low minimum by pushing the atoms around this vacancy. Four further starting structures for DFT had a new bond between two of the vacancy's anions. Those gave no clearly lower form. Also relaxed: the same site from a starting structure with bonded anions, 0.17 eV higher (its largest move is O's 0.95 Å and its shortest new contact is O–O at 1.51 Å); the same site from a starting structure with bonded anions, 0.20 eV higher (its largest move is O's 0.76 Å and its shortest new contact is O–O at 1.51 Å); the same site from a starting structure with bonded anions, 0.27 eV higher (its largest move is O's 0.76 Å and its shortest new contact is O–O at 1.51 Å).", "The remaining notes are on the crystal's structure and ground state.", "The crystal's relaxation began in space group P2_1/c with 20 atoms in the primitive cell, and ended within 0.03 Å of the higher symmetry of space group C2/m."]}, "run_times": {"this_property": ["The learned potential PET-OMat, relaxations of a supercell with a vacancy (59 atoms, 1 defect position): 87 s on 16 vCPUs (AMD EPYC).", "r²SCAN relaxation in a fixed cell, 7 runs (6 k-points): from 18 s (60 atoms, 5 steps) to 42 s (59 atoms, spin-polarised, 5 steps) on 16 vCPUs (AMD EPYC), summing to 3.2 min.", "r²SCAN single point, 14 runs (59 atoms, spin-polarised): from 22 s (6 k-points) to 72 s (3×3×3 k-mesh) on 16 vCPUs (AMD EPYC), summing to 6.9 min.", "r²SCAN single point, 2 runs (10 atoms): 5 s (36 k-points) and 10 s (162 k-points) on 4 vCPUs (AMD EPYC).", "Together these used 3.1 vCPU-hours.", "Its runs, timed or not, include those on the perfect crystal, but not any shared ones behind its element's energy."]}}